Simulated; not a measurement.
{"formula": "SrSb", "space_group": "P-62m", "property": "electric field gradients and quadrupole couplings", "method": {"name": "r²SCAN+rVV10", "program": "dft", "known_error": "In our tests on 74 crystals, 83 quadrupole couplings of various elements lay typically 10% from the measured ones, and within 25% four times in five, though small ones can be far off."}, "notes": ["The gradients are for atoms at rest. Vzz is the tensor's principal value of largest size. A coupling is the size of eQVzz/h, for the isotope's tabulated quadrupole moment Q (Stone, IAEA, INDC(NDS)-0833, 2021). A site's number counts its element's sites in the structure's order.", "Spin–orbit coupling is left out, which can move the gradients at and beside Sb. In our tests it moved some heavy elements' by next to nothing, and Bi's in Bi₂Se₃ by over half."], "caution": "Some of these results are doubtful; see the notes after them.", "values": {"sites": {"Sr1": {"Vzz_1e21_V_per_m2": -1.3, "asymmetry": 0.13, "isotope": "87Sr", "quadrupole_coupling_size_MHz": 9.62, "highest_NQR_line_MHz": 1.6}, "Sr2": {"Vzz_1e21_V_per_m2": -1.6, "asymmetry": 0.27, "isotope": "87Sr", "quadrupole_coupling_size_MHz": 11.8, "highest_NQR_line_MHz": 1.96}, "Sb1": {"Vzz_1e21_V_per_m2": 46.5, "asymmetry": 0.0, "Vzz_axis": "along c (towards a neighbouring Sb)", "isotope": "121Sb", "quadrupole_coupling_size_MHz": 610, "highest_NQR_line_MHz": 183}, "Sb2": {"Vzz_1e21_V_per_m2": 48.7, "asymmetry": 0.0, "Vzz_axis": "along c (towards a neighbouring Sb)", "isotope": "121Sb", "quadrupole_coupling_size_MHz": 640, "highest_NQR_line_MHz": 192}}}, "structure": {"cell": {"a": 8.823, "c": 6.603}, "sites": [["Sr", "3f", 0.3182, 0, 0], ["Sr", "3g", 0.6519, 0, 0.5], ["Sb", "2e", 0, 0, 0.2812], ["Sb", "4h", "1/3", "2/3", 0.2236]], "relaxed_in": "r²SCAN+rVV10", "starting_structure": "a calculated one, made by putting other elements into a structure from the Materials Project or the Crystallography Open Database and relaxing it with the learned potential PET-OMat"}, "ground_state": {"method": "r²SCAN+rVV10", "program": "dft", "energy_above_hull_meV_per_atom": 0, "magnetic_order": "none"}, "notes_on_the_results": {"notes": ["By Löwdin's projections, Sb1's p orbital along the axis of Vzz holds 0.92 electrons, and the two across it 1.45 each on average; Sb2's p orbital along the axis of Vzz holds 0.91 electrons, and the two across it 1.45 each on average. These counts move charge from anions to cations, so they compare only between sites with like neighbours, and to about 0.03 electron. In our tests such counts followed large changes of a gradient, but not always those of about 10%.", "At Sr1 and Sr2, a coarser mesh of k-points may change the gradient by up to a quarter, or by 0.04 × 10²¹ V/m² where it is small.", "The remaining notes are on the crystal's structure and ground state.", "The ground state's bands, in r²SCAN+rVV10, touch or overlap only slightly, and that functional can close a real gap.", "Spin–orbit coupling takes the ground state's density of states at the Fermi level from 0.03 to 0.05 per eV per atom."]}, "run_times": {"this_property": ["r²SCAN+rVV10 single point with electric field gradients, 2 runs (12 atoms): 18 s (288 k-points) and 25 s (640 k-points) on 16 vCPUs (AMD EPYC).", "r²SCAN+rVV10 single point (12 atoms, 288 k-points): 22 s on 16 vCPUs (AMD EPYC).", "Together these used 17 vCPU-minutes."]}}